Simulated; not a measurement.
{"formula": "CsRbLi4As2", "space_group": "Pmm2", "property": "relaxed structure and formation energy", "method": {"name": "r²SCAN+rVV10", "program": "dft"}, "notes": ["A learned potential took the relaxation's first steps, and DFT finished it. No distortion of lower symmetry was looked for, except any that an order of spins or orbitals brings, so the crystal may be unstable against one.", "The hull is built from a list of measured and predicted phases of these elements, in the same method. Most of those were relaxed by a learned potential and then loosely by DFT, which in a few left the potential's cell as it was.", "A label such as Li1 counts that element's sites, in the structure's order.", "The formation energy is relative to bcc Cs, bcc Rb, bcc Li and grey As.", "Our list of phases has no other structure of this formula, so none was compared."], "caution": "Some of these results are doubtful; see the notes after them.", "structure": {"cell": {"a": 4.464, "b": 6.956, "c": 6.593}, "sites": [["Cs", "1a", 0, 0, 0], ["Rb", "1d", 0.5, 0.5, 0.1903], ["Li", "2g", 0, 0.1879, 0.5124], ["Li", "2h", 0.5, 0.3129, 0.6763], ["As", "1b", 0, 0.5, 0.7305], ["As", "1c", 0.5, 0, 0.462]], "relaxed_in": "r²SCAN+rVV10", "before_relaxation": {"source": "a calculated one from the Open Quantum Materials Database", "space_group": "Pmm2", "cell": {"a": 4.465, "b": 6.919, "c": 6.539}, "sites": [["Cs", "1a", 0, 0, 0], ["Rb", "1d", 0.5, 0.5, 0.1963], ["Li", "2g", 0, 0.1893, 0.5116], ["Li", "2h", 0.5, 0.3113, 0.6817], ["As", "1b", 0, 0.5, 0.7377], ["As", "1c", 0.5, 0, 0.4587]]}}, "values": {"formation_energy_eV_per_atom": -0.708, "energy_above_hull_meV_per_atom": 4, "cohesive_energy_eV_per_atom": 2.49, "band_gap_eV": 1.04, "gap_is_direct": true, "least_direct_gap_eV": 1.04, "density_g_per_cm3": 3.21, "volume_Å3_per_atom": 25.59, "magnetic_order": "none", "dimensions_of_bonding": 3, "is_polar": true, "nearest_neighbours_Å": {"Li–As": 2.59, "Rb–Li": 3.46, "Cs–Li": 3.47}, "neighbours": {"Cs": "8 Li (2 at 3.47, 2 at 3.62 and 4 at 3.78 Å), 6 As (2 at 3.78, 2 at 3.91 and 2 at 4.19 Å), 4 Rb at 4.32 Å and 2 Cs at 4.46 Å", "Rb": "8 Li (2 at 3.46, 2 at 3.63 and 4 at 3.77 Å), 6 As (2 at 3.76, 2 at 3.91 and 2 at 4.20 Å), 4 Cs at 4.32 Å and 2 Rb at 4.46 Å", "Li1": "3 As (1 at 2.60 and 2 at 2.61 Å), 3 Li (1 at 2.61 and 2 at 2.63 Å), 2 Cs at 3.47 and 3.62 Å and 2 Rb at 3.77 Å", "Li2": "3 As (1 at 2.59 and 2 at 2.61 Å), 3 Li (1 at 2.60 and 2 at 2.63 Å), 2 Rb at 3.46 and 3.63 Å and 2 Cs at 3.78 Å", "As1": "6 Li (2 at 2.60 and 4 at 2.61 Å), 2 Rb at 3.76 Å and 2 Cs at 3.91 Å", "As2": "6 Li (2 at 2.59 and 4 at 2.61 Å), 2 Cs at 3.78 Å and 2 Rb at 3.91 Å"}, "lowest_mixture_of_other_formulas": [{"formula": "CsLi2As", "space_group": "Pmmn", "share_of_atoms": 0.5, "formation_energy_eV_per_atom": -0.72, "structure_is_by_analogy": true}, {"formula": "RbLi2As", "space_group": "Pmmn", "share_of_atoms": 0.5, "formation_energy_eV_per_atom": -0.704, "structure_is_by_analogy": true}], "energy_above_that_mixture_meV_per_atom": 4}, "notes_on_the_results": {"notes": ["Through its 3 As, each Li shares edges with 3 Li, and corners with 9 Li (Li–As–Li 110 to 165°). That count leaves out Cs and Rb.", "No moments survive from a start with parallel spins.", "The band gap is direct, at Γ.", "At its size, the gap in r²SCAN+rVV10 is typically 20 to 40% too narrow, by our tests, and can be under half the real one."], "on_the_method": {"known_error": "On compounds with a large volume per atom in our tests, it missed measured formation enthalpies by 0.06 eV per atom and volumes by 1.7% on average. Its competing phases and elements may have used any of our builds. Put on one zero, their energies agreed within 0.13 meV per atom in nine of ten, but about one magnetic run in fifty ended in another state."}}, "run_times": {"relaxation_and_ground_state": ["The learned potential PET-MAD, first guess at the structure, which DFT may not use (8 atoms): 13 s on 4 vCPUs (AMD EPYC).", "r²SCAN+rVV10 single point, 2 runs (8 atoms): 20 s (180 k-points) and 27 s (48 k-points, spin-polarised) on 4 vCPUs (Intel Xeon).", "r²SCAN+rVV10 relaxation (8 atoms, 90 k-points, 5 steps): 39 s on 4 vCPUs (Intel Xeon).", "r²SCAN+rVV10 single point with band energies, 2 runs (8 atoms, 48 k-points): 8 s (bands at 4 k-points) and 25 s (bands at 78 k-points) on 4 vCPUs (Intel Xeon).", "Together these used 8.8 vCPU-minutes."]}}